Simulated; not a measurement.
{"formula": "EuRhAl4Si2", "space_group": "P4/mmm", "property": "optical response and colour of a metal", "method": {"name": "r²SCAN", "program": "dft", "known_error": "In our tests on 21 metals, its reflectance near 633 nm missed the measured one by 4 percentage points in the median, but by 19 to 28 in copper, TiN and AuAl₂, and in an earlier test by 38 in VN."}, "notes": ["The spectrum is that of independent particles, without local fields or spin–orbit coupling. The free electrons' damping isn't calculated, but taken as 0.1 eV. The transitions between bands are smeared by 0.1 eV, and their lifetimes, which would smooth peaks and dips, are left out.", "A reflectance is a flat surface's at normal incidence, and the colour is that of its mirror reflection in daylight. They and ε are means over polarisations. The film is free-standing and has that mean ε, and the sunlight is AM1.5G. The sphere is far smaller than the wavelength, and a value for a range is a mean over photon energy. The dip is the lowest clear local minimum from 390 to 750 nm, and its place is only rough.", "These are the figures of the magnetic order that is given, and can change much with that order. The plasma energy and colour can be far off if the moments are false. r²SCAN misplaces the f levels of Eu, so the transitions from or to them are unreliable.", "The lowest plasmon is taken as the first energy at which ε₁ rises through zero with an ε₂ under 2, or under 5 if that zero is sharp. The strongest peak of energy loss can lie far higher. Over 8 eV ε₁ often grazes zero, so the plasmon can be many eV wide, and another zero could have counted. Its energy hasn't been tested against measurement.", "The remaining notes are on the crystal's structure and ground state.", "r²SCAN puts Eu's filled 4f levels too high, which narrows the gap of a compound of divalent Eu or closes it, and its volume can be 5% too small.", "r²SCAN can choose the wrong magnetic order in a metal."], "caution": "The crystal's structure or ground state is in some doubt; see the notes after the results.", "structure": {"cell": {"a": 4.172, "c": 8.226}, "sites": [["Eu", "1a", 0, 0, 0], ["Rh", "1b", 0, 0, 0.5], ["Al", "4i", 0, 0.5, 0.3321], ["Si", "2h", 0.5, 0.5, 0.1425]], "relaxed_in": "r²SCAN", "starting_structure": "a measured one from the Crystallography Open Database"}, "values": {"unscreened_plasma_energy_of_free_electrons_eV": 3.27, "least_unscreened_plasma_energy_over_polarisations_eV": 2.98, "polarisation_of_plasmon_and_onset": "across c", "lowest_plasmon_eV": 15.94, "interband_onset_eV": null, "reflectance_percent": {"450 nm": 51, "550 nm": 52, "633 nm": 52, "650 nm": 52}, "permittivity_at_633_nm": {"ε1": 4.1, "ε2": 22}, "dip_in_reflectance": {"wavelength_nm": 400, "reflectance_percent": 48}, "interband_ε2": {"0.5 eV": 50, "0.75 eV": 36, "1 eV": 29, "1.25 eV": 26, "1.5 eV": 24, "2 eV": 21, "3 eV": 16, "5 eV": 9.6}, "colour_CIELAB": {"L*": 77, "a*": 0, "b*": 1, "C*": 1}, "sunlight_absorbed_by_an_opaque_piece_percent": 45, "daylight_through_a_10_nm_film_percent": 22, "width_of_hyperbolic_range_eV": 0.0, "absorption_of_a_small_sphere_in_water_um2_per_um3": {"400 to 700 nm": 13, "700 to 1350 nm": 5.1}, "mean_interband_ε2_from_800_to_2500_nm": 31}, "ground_state": {"method": "r²SCAN", "program": "dft", "energy_above_hull_meV_per_atom": 0, "magnetic_order": "antiferromagnetic", "kind_of_order_is_decided_in_this_method": false}, "notes_on_the_results": {"notes": ["The free electrons' plasma energy is 3.27 eV (3.4 across c and 3.0 along c). The plasmon is given for light polarised across c, where the crystal conducts best. That polarisation's ε₁ first rises through zero at 0.99 eV, but with an ε₂ of 29 that is too damped to count as a plasmon. The lowest zero that is sharp, or has little loss, is the plasmon at 15.94 eV.", "For light polarised across c, the ε₂ of the transitions between bands is already over 1 at 0.3 eV, the lowest energy that is looked at, so no onset is given. A clear window, in which it stays under 1 just above the plasmon, is looked for only where the plasmon lies under 5 eV.", "At 633 nm, depending on the polarisation, it reflects 50% across c and 56% along c, a contrast of 6 points.", "The absorption of a small sphere of it in water has no strong, clear peak between 0.5 and 5 eV, but rises to 54 μm² per μm³ by 5 eV. The sphere's plasmon needs ε₁ near −3.5 and a small ε₂.", "From 0.50 eV to 0.99 eV, ε₁ is negative for one polarisation and positive for another, and that is the widest of several such stretches. But to count as hyperbolic it has to be larger in size than ε₂ in both, and no such range is 0.05 eV wide. Within that stretch it comes nearest at 0.73 eV, where ε is −6.8 + 38i across c and 7.4 + 41i along c.", "The remaining notes are on the crystal's structure and ground state.", "The magnetic order is undecided, since the lowest states are too close to rank with confidence."]}, "run_times": {"this_property": ["r²SCAN single point with independent-particle optics (16 atoms, 288 k-points, 118 empty bands, spin-polarised): 19 min on 16 vCPUs (AMD EPYC)."]}}